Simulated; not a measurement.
{"formula": "Cs2Pa2Se5", "space_group": "Cmce", "property": "electric field gradients and quadrupole couplings", "method": {"name": "r²SCAN+rVV10", "program": "dft", "known_error": "In our tests on 74 crystals, none a known magnet or with a U, 83 quadrupole couplings lay typically 10% from the measured ones, but small ones can be far off, and in four salts with nearly degenerate d orbitals Fe's Mössbauer splittings were mostly 1.6 to 3 times too large."}, "notes": ["The gradients are for atoms at rest. Vzz is the tensor's principal value of largest size. A coupling is the size of eQVzz/h, for the isotope's tabulated quadrupole moment Q (Stone, IAEA, INDC(NDS)-0833, 2021). A site's number counts its element's sites in the structure's order.", "Spin–orbit coupling is left out, which can move the gradients at and beside Pa. In our tests it moved some heavy elements' by next to nothing, and Bi's in Bi₂Se₃ by over half.", "The gradients are those of the magnetic state, whose order, uneven filling of the orbitals or slight distortion can give a site a gradient or an asymmetry that the structure's symmetry forbids. Where it makes a site's atoms differ, the largest is given. An NQR line leaves out the hyperfine field of that order, which would split it.", "The remaining notes are on the crystal's structure and ground state.", "Few compounds of Pa have been made, so a missing competing phase is likelier than usual.", "A partly filled 5f shell has several states in r²SCAN, and a calculation can end in one that is up to 0.1 eV per atom above the lowest, with another gap and another ranking of the magnetic orders.", "r²SCAN puts the filled 5f levels of protactinium too high and the empty ones too low, so the real gap may be much wider than r²SCAN's.", "The ground state's band edges weren't searched for again with spin–orbit coupling, so its gap with that may be too wide. The ground state's two gaps alone don't show whether spin–orbit coupling has inverted the bands.", "With spin–orbit coupling a gap in r²SCAN+rVV10 is usually too narrow, unless the bands are inverted, so it needn't be nearer the real one than the gap without.", "r²SCAN+rVV10 can choose the wrong magnetic order, or give one to a crystal that really has none."], "caution": "The crystal's structure or ground state is in some doubt; see the notes after the results.", "structure": {"cell": {"a": 17.328, "b": 8.009, "c": 8.019}, "sites": [["Cs", "8d", 0.2088, 0, 0], ["Pa", "8f", 0, 0.1507, 0.3359], ["Se", "4a", 0, 0, 0], ["Se", "16g", 0.1052, 0.1466, 0.6456]], "relaxed_in": "r²SCAN+rVV10", "starting_structure": "a calculated one from the Alexandria database"}, "values": {"sites": {"Cs": {"Vzz_1e21_V_per_m2": -8.89, "asymmetry": 0.49, "Vzz_axis": "along a (towards a neighbouring Se)", "isotope": "133Cs", "quadrupole_coupling_size_MHz": 0.738, "highest_NQR_line_MHz": 0.154}, "Pa": {"Vzz_1e21_V_per_m2": null}, "Se1": {"Vzz_1e21_V_per_m2": -11.2, "asymmetry": 0.31}, "Se2": {"Vzz_1e21_V_per_m2": 6.23, "asymmetry": 0.45}}}, "ground_state": {"method": "r²SCAN+rVV10", "program": "dft", "energy_above_hull_meV_per_atom": 0, "magnetic_order": "antiferromagnetic"}, "notes_on_the_results": {"notes": ["In 10²¹ V/m², Vzz comes out as −19.9 (asymmetry 0.16) at Pa. That isn't given as a value, since the f shell may be partly filled, and this calculation can't be relied on for which of its orbitals are filled.", "The remaining notes are on the crystal's structure and ground state.", "The ground state's moments on protactinium are the spins alone, without the orbital moments that spin–orbit coupling brings. The real moments on protactinium, and their order, may be quite different, or they may vanish.", "Against the structure on which the magnetic orders were first compared, the lowest one's relaxation shifts atoms by up to 0.08 Å."]}, "run_times": {"this_property": ["r²SCAN+rVV10 single point with electric field gradients (36 atoms, 48 k-points, spin-polarised): 6.2 min on 16 vCPUs (Intel Xeon)."]}}